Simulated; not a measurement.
{"formula": "SrLuCuS3", "space_group": "Cmcm", "property": "point defect", "of": {"defect": "Sm on Lu's site"}, "method": {"name": "HSE06 supercell at one k-point, with the atoms held where r²SCAN left them after a search in PBEsol, and corrected for its size, with the 4f electrons of Sm held in the core, as many as Sm³⁺ has", "program": "VASP 6.6.1, with our DFT code for the band gap and the permittivities, and pydefect 0.10.1 for the correction", "known_error": "This sort of defect wasn't checked systematically, but donors' levels deeper than 0.1 eV were 0.3 eV from measured ones on average, and anion vacancies' 0.5 eV; any level at which the 4f shell of Sm gains or loses an electron is missing, and so is any charge that needs one."}, "notes": ["Charges from +2 to −2 were calculated, in a supercell of 60 atoms whose images lie 10.0 Å apart. There, at one mean-value k-point, away from Γ, VASP relaxed 15 defect structures with PBEsol, and then, with r²SCAN, the best at each charge that the defect held. A relaxation stops, often at its first step in the second functional, once it is predicted to gain under 4 meV more in the first or 8 meV in the second, and that gain is counted. One that runs out of steps may have up to 50 meV left. The size correction (after Kumagai and Oba) uses a static permittivity of 11.7 to 17.7 by axis.", "VASP then ran HSE06 on one of the defect's structures and on the perfect cell, with the atoms held. Those are the states that were stable in r²SCAN or might become so, and the hybrid hasn't tested any other charge. The valence-band top is the perfect cell's highest level, moved by r²SCAN's step from its k-point to the true top, and the gap of 2.3 eV is HSE06's by our DFT code.", "The 4f electrons of Sm are held in the core, so any band edge, level or trapping that they would bring is left out.", "An electron that might trap itself beside it wasn't sought. Only the nearest neighbours are listed, so longer bonds may be left out.", "The remaining notes are on the crystal's structure and ground state.", "r²SCAN puts Cu's and Ag's filled d levels too high, so such a compound's gap is typically 0.6 to 1.1 eV too narrow, and can close."], "structure": {"cell": {"a": 3.889, "b": 12.977, "c": 10.01}, "sites": [["Sr", "4c", 0, 0.2518, 0.25], ["Lu", "4a", 0, 0, 0], ["Cu", "4c", 0, 0.5283, 0.25], ["S", "4c", 0, 0.9256, 0.25], ["S", "8f", 0, 0.3653, 0.5648]], "relaxed_in": "r²SCAN", "starting_structure": "a measured one from the Crystallography Open Database"}, "values": {"host_band_gap_eV": 2.27, "stable_charges": [0], "transition_levels": []}, "ground_state": {"method": "r²SCAN", "program": "our DFT code", "energy_above_hull_meV_per_atom": 0, "magnetic_order": "none"}, "notes_on_the_results": {"notes": ["The defect is neutral at every Fermi level, with no level found in the gap. No positive state was found to be stable in the gap. No negative state was found to be stable in the gap.", "Counting from the valence-band top, the study from r²SCAN's energies, in the same gap, has no level in the gap.", "At a charge of 0, it has 6 S at 2.74 to 2.78 Å and 4 Cu at 3.20 Å, where Lu had 6 S at 2.69 Å and 4 Cu at 3.19 Å.", "The remaining notes are on the crystal's structure and ground state.", "An estimate puts this formula's other structure higher. It rests on a stored DFT result in our DFT code's r²SCAN+rVV10, shifted by a fit to the scale of our DFT code's r²SCAN. Only the shift depends on a structure that a learned potential relaxed."]}, "run_times": {"this_property": ["Our DFT code, r²SCAN single point (12 atoms, 48 k-points): 11 s on 4 vCPUs (Intel Xeon).", "Our DFT code, HSE06 single point (12 atoms, 48 k-points): 44 s on 16 vCPUs (AMD EPYC).", "Our DFT code, r²SCAN single point with band energies (12 atoms, 96 k-points, bands at 4 k-points): 18 s on 4 vCPUs (Intel Xeon).", "Our DFT code, r²SCAN DFPT Γ-point phonons, permittivity and Born charges with their ground state (12 atoms, 81 k-points, further k-points of its own for the field's response): 51 s on 16 vCPUs (AMD EPYC).", "pydefect, finite-size charge corrections, 14 runs: 2 to 4 s each on 4 vCPUs (Intel Xeon), summing to 36 s.", "Its runs, timed or not, include those on the perfect crystal, and the semilocal search for the defect's structures."]}}